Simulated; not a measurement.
{"formula": "Tl3WF6", "space_group": "C2/m", "property": "a calculation that gave no result", "of": {"calculation": "magnetocrystalline anisotropy", "settings": {"functional": "r2SCAN", "self-consistent": false}}, "method": {"name": "magnetocrystalline anisotropy, for the crystal as relaxed in r²SCAN+U (U = 3 eV on W)", "program": "dft"}, "notes": ["The remaining notes are on the crystal's structure and ground state.", "The gap in r²SCAN+U may be too narrow, but a U on Mo or W can also open a gap in a crystal that is really a metal.", "The magnetic orders were compared without spin–orbit coupling, which is strong on W, and can change which is lowest.", "r²SCAN+U can choose the wrong magnetic order, or give one to a crystal that really has none."], "caution": "The crystal's structure or ground state is in some doubt; see the notes after the results.", "structure": {"cell": {"a": 10.854, "b": 6.131, "c": 6.82, "beta": 122.01}, "sites": [["Tl", "2a", 0, 0, 0], ["Tl", "4i", 0.2411, 0, 0.7274], ["W", "2d", 0, 0.5, 0.5], ["F", "4i", 0.295, 0, 0.2008], ["F", "8j", 0.0757, 0.2673, 0.3663]], "relaxed_in": "r²SCAN+U (U = 3 eV on W)", "starting_structure": "a calculated one from the Alexandria database"}, "ground_state": {"method": "r²SCAN+U", "program": "dft", "energy_above_hull_meV_per_atom": 26, "magnetic_order": "ferromagnetic", "kind_of_order_is_decided_in_this_method": false}, "notes_on_the_results": {"notes": ["The anisotropy is not settled, since second variation couldn't be solved, and self-consistent runs alone aren't made for an order of so low a symmetry. The finest k-mesh has 100 points, with a smearing of 0.05 eV.", "The remaining notes are on the crystal's structure and ground state.", "The lowest calculated mixture of competing phases rests on the fitted energy of W, with which that metal's compounds are usually off by 0.1 eV for each of its atoms, and seldom by over 0.3. Alloys and other metal-rich compounds of W are left out in r²SCAN+U, and one of them might lower the mixture.", "The magnetic order is undecided, since the lowest states are too close to rank with confidence.", "The gap depends on the order: in r²SCAN+U and on the same k-points, another state, with opposed spins and no net moment, has a gap that is 0.15 eV wider."]}, "run_times": {"this_calculation": ["r²SCAN single point with force-theorem magnetic anisotropy, stopped by an error (10 atoms, 48 k-points, spin-polarised): 21 s on 16 vCPUs (Intel Xeon).", "r²SCAN single point, 2 runs (10 atoms, spin-polarised): 24 s (48 k-points) and 42 s (100 k-points) on 4 vCPUs (Intel Xeon).", "pymatgen, Ewald sums of magnetic dipoles: 1 s on 4 vCPUs (AMD EPYC).", "Together these used 10 vCPU-minutes."]}}